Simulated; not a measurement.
{"formula": "Cs2K2Au2O", "space_group": "C2/m", "property": "Bader charges", "method": {"name": "r²SCAN, with Bader's analysis of the density", "program": "our DFT code", "known_error": "In our tests on over 100 crystals, our DFT code's and VASP's mean charges of an element differed by 0.01 e in the median, and by about 0.3 e at most, in perchlorates, where our DFT code's match a calculation with all the electrons."}, "notes": ["A Bader charge is not an oxidation state: in a salt it's usually smaller, and in an alloy it also counts how the atoms share the space.", "Our own script averages the atoms' charges, and gives any maximum of the density on a bond between two like atoms of a non-metal or metalloid to those atoms.", "The values leave out spin–orbit coupling.", "The remaining notes are on the crystal's structure and ground state.", "In an intermetallic compound, boride, carbide or silicide of a transition metal, the gap in r²SCAN can be too wide as well as too narrow."], "structure": {"cell": {"a": 16.402, "b": 4.462, "c": 7.611, "beta": 117.46}, "sites": [["Cs", "4i", 0.496, 0, 0.7451], ["K", "4i", 0.1742, 0, 0.1622], ["Au", "4i", 0.1628, 0, 0.6684], ["O", "2a", 0, 0, 0]], "relaxed_in": "r²SCAN", "starting_structure": "a calculated one from the Alexandria database"}, "values": {"mean_charges_e": {"Cs": 0.75, "K": 0.79, "Au": -0.82, "O": -1.45}, "mean_basin_volumes_Å3": {"Cs": 37.7, "K": 23.6, "Au": 52.0, "O": 20.4}}, "ground_state": {"method": "r²SCAN", "program": "our DFT code", "energy_above_hull_meV_per_atom": 65, "magnetic_order": "none"}, "run_times": {"this_property": ["Our DFT code, r²SCAN single point with Bader charges (7 atoms, 160 k-points): 28 s on 4 vCPUs (Intel Xeon)."]}}